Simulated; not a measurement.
{"formula": "FeZr6Br14", "space_group": "Cmce", "property": "orbital make-up of the electronic states", "method": {"name": "r²SCAN+rVV10, with Löwdin's projections of the states", "program": "our DFT code", "known_error": "In our tests on 61 crystals, our DFT code and VASP agreed within 0.05 eV on a centre and 1 point on a share nine times in ten, but another choice of orbitals often changes a share by 10 to 60% of itself, and typically moves a centre by 0.1 eV, or by 0.3 for an early metal's d and 0.7 for a metal's p."}, "notes": ["Our DFT code projects the states on free atoms' orbitals, made orthogonal by Löwdin's method, and our own script averages over energy, so counts and shares are approximate.", "A shell's centre is the mean energy of the middle 80% of its filled states, over all its element's atoms, and its marks are the means around their 10% and 90% points. Its count includes its share of the bonds, so a formally empty shell has one too.", "Energies are from the valence-band top, and states are counted down to −12 eV, or −17 for Zr 4d and Br 4p. A shell may have gaps between its marks, so its centre is a mean and needn't be a level. Weight in a distant band can pull a mark far out, and the centre too.", "The shares of the highest filled and the lowest empty state are means over any states that are degenerate with them. Those within 0.3 eV can differ, since a flatter band nearby can outweigh that state.", "The rest of the states lies in shells that aren't named, such as most elements' outer s, or in no orbital, as between the atoms. Most metals' empty p shells aren't projected on, so their neighbours' counts and shares take in part of that weight.", "These states are calculated without spin–orbit coupling, which would split Br 4p.", "The remaining notes are on the crystal's structure and ground state.", "The gap of a halide in r²SCAN+rVV10 is typically 25 to 35% too narrow, by our tests."], "structure": {"cell": {"a": 14.995, "b": 13.415, "c": 12.249}, "sites": [["Fe", "4a", 0, 0, 0], ["Zr", "8f", 0, 0.1497, 0.1089], ["Zr", "16g", 0.1175, 0.0707, 0.883], ["Br", "8d", 0.2543, 0, 0], ["Br", "8e", 0.25, 0.3434, 0.25], ["Br", "8f", 0, 0.1556, 0.7353], ["Br", "16g", 0.125, 0.0889, 0.2507], ["Br", "16g", 0.1249, 0.2456, 0.9916]], "relaxed_in": "r²SCAN+rVV10", "starting_structure": "a calculated one from the Materials Cloud three-dimensional crystals database, as copied in the data set Massive Atomic Diversity"}, "values": {"filled_shells": {"Fe 3d": {"electrons_per_atom": 6.8, "centre_eV": -1.59, "lower_mark_eV": -2.4, "upper_mark_eV": -1.3}, "Zr 4d": {"electrons_per_atom": 2.8, "centre_eV": -2.65, "lower_mark_eV": null, "upper_mark_eV": -0.1}, "Br 4p": {"electrons_per_atom": 5.3, "centre_eV": -3.52, "lower_mark_eV": -4.9, "upper_mark_eV": -2.1}}, "shares_within_0.3_eV_of_the_valence_band_top_percent": {"Zr 4d": 75, "Br 4p": 12, "the rest": 13}, "shares_within_0.3_eV_of_the_conduction_band_bottom_percent": {"Zr 4d": 66, "Fe 3d": 18, "Br 4p": 12, "the rest": 4}, "shares_of_the_highest_filled_state_percent": {"Zr 4d": 72, "Br 4p": 15, "the rest": 13}, "shares_of_the_lowest_empty_state_percent": {"Zr 4d": 73, "Br 4p": 21, "the rest": 6}}, "ground_state": {"method": "r²SCAN+rVV10", "program": "our DFT code", "energy_above_hull_meV_per_atom": 0, "magnetic_order": "none"}, "notes_on_the_results": {"notes": ["Part of Zr 4d lies far down, among the s bands, which pull its lower mark down to −7.6 eV, so that isn't given as a value."]}, "run_times": {"this_property": ["Our DFT code, r²SCAN+rVV10 single point with density of states (42 atoms, 3×3×3 k-mesh, 180-point k-mesh for the density of states): 2.5 min on 16 vCPUs (AMD EPYC)."]}}